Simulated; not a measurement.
{"formula": "MgInAlF6", "space_group": "P312", "property": "electric field gradients and quadrupole couplings", "method": {"name": "r²SCAN", "program": "dft", "known_error": "In our tests on 74 crystals, 83 quadrupole couplings of various elements lay typically 10% from the measured ones, and within 25% four times in five, though small ones can be far off."}, "notes": ["The gradients are for atoms at rest. Vzz is the tensor's principal value of largest size. A coupling is the size of eQVzz/h, for the isotope's tabulated quadrupole moment Q (Stone, IAEA, INDC(NDS)-0833, 2021).", "Spin–orbit coupling is left out, which can move the gradients at and beside In. In our tests it moved some heavy elements' by next to nothing, and Bi's in Bi₂Se₃ by over half.", "The remaining notes are on the crystal's structure and ground state.", "The gap of a halide in r²SCAN is typically 25 to 35% too narrow, by our tests."], "values": {"sites": {"Mg": {"Vzz_1e21_V_per_m2": 0.77, "asymmetry": 0.0, "isotope": "25Mg", "quadrupole_coupling_size_MHz": 3.72, "highest_NQR_line_MHz": 1.12}, "In": {"Vzz_1e21_V_per_m2": -3.16, "asymmetry": 0.0, "isotope": "115In", "quadrupole_coupling_size_MHz": 58.9, "highest_NQR_line_MHz": 9.82}, "Al": {"Vzz_1e21_V_per_m2": 0.2, "asymmetry": 0.0, "Vzz_axis": "along c", "isotope": "27Al", "quadrupole_coupling_size_MHz": 0.716, "highest_NQR_line_MHz": 0.215}, "F": {"Vzz_1e21_V_per_m2": 5.6, "asymmetry": 0.67}}}, "structure": {"cell": {"a": 5.108, "c": 6.015}, "sites": [["Mg", "1a", 0, 0, 0], ["In", "1d", "1/3", "2/3", 0.5], ["Al", "1e", "2/3", "1/3", 0], ["F", "6l", 0.3584, 0.0568, 0.8297]], "relaxed_in": "r²SCAN", "starting_structure": "a calculated one from the Alexandria database"}, "ground_state": {"method": "r²SCAN", "program": "dft", "energy_above_hull_meV_per_atom": 49, "magnetic_order": "none"}, "notes_on_the_results": {"notes": ["By Löwdin's projections, Al's p orbital along the axis of Vzz holds 0.37 electrons, and the two across it 0.38 each on average. These counts move charge from anions to cations, so they compare only between sites with like neighbours, and to about 0.03 electron. In our tests an imbalance of under 0.2 electron followed the gradient poorly."]}, "run_times": {"this_property": ["r²SCAN single point with electric field gradients (9 atoms, 294 k-points): 8 s on 4 vCPUs (AMD EPYC).", "r²SCAN single point (9 atoms, 294 k-points): 12 s on 4 vCPUs (AMD EPYC).", "Together these used 80 vCPU-seconds."]}}